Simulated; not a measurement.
{"material": "amorphous Bi₅₈Pb₄₂ oxide", "nominal_atomic_percent": {"Bi": 25.33, "O": 56.33, "Pb": 18.34}, "how_its_cells_were_made": "The learned potential PET-MAD-S 1.6 cooled 6 melts of about 103 atoms (starting temperature 4000 to 4300 K) at 89 to 96 K/ps, with its pressure corrected to DFT's, to 45% of their starting temperature, and then to 300 K in a few ps. VASP, in r²SCAN+rVV10 without spin, then relaxed each glass's atoms and volume at 0 K. Springs kept the hot anions from pairing. So fast a quench leaves more disorder than a real glass has, and the composition may really crystallise or unmix.", "cell": "Number 3 of 6. One cell's values scatter about the glass's.", "atoms_in_the_cell": {"Bi": 26, "O": 57, "Pb": 18}, "structure": {"method": "A learned potential's quench, last relaxed in r²SCAN+rVV10 by our DFT code.", "cubic_cell_side_angstrom": 12.53, "positions_angstrom": {"Bi": [[4.52, 8.09, 12.18], [11.94, 3.31, 8.82], [0.85, 8.01, 1.02], [11.25, 12.22, 7.59], [10.64, 5.77, 11.42], [2.12, 3.53, 6.94], [6.38, 6.44, 2.2], [9.72, 8.2, 2.63], [4.43, 5.52, 8.86], [6.99, 1.37, 3.35], [11.71, 2.69, 5.03], [6.86, 10.45, 1.94], [7.3, 11.58, 9.14], [2.62, 7.22, 6.42], [10.72, 11.69, 2.54], [9.09, 2.12, 10.05], [8.8, 4.68, 4.37], [0.86, 9.63, 8.29], [4.72, 9.31, 8.54], [9.35, 9.07, 8.61], [0.66, 5.68, 3.92], [8.37, 1.67, 6.59], [9.39, 2.42, 1.08], [3.36, 5.07, 1.03], [5.25, 4.95, 5.11], [1.91, 11.96, 1.56]], "O": [[2.66, 11.28, 3.86], [8.73, 9.57, 10.6], [1.08, 0.69, 12.49], [7.79, 11.92, 3.59], [2.03, 5.51, 7.81], [10.49, 0.65, 0.91], [9.74, 10.16, 1.47], [9.45, 7.69, 0.37], [12.32, 7.08, 12.0], [5.26, 8.08, 10.14], [2.53, 4.97, 11.54], [0.44, 11.27, 9.51], [6.33, 8.93, 0.18], [9.68, 2.79, 3.07], [9.98, 0.12, 5.85], [12.27, 4.96, 10.25], [3.03, 1.13, 5.49], [9.84, 3.55, 5.86], [4.58, 7.42, 1.96], [3.89, 8.52, 5.1], [11.67, 10.14, 6.9], [7.17, 4.31, 5.83], [9.44, 4.14, 9.91], [9.82, 1.58, 8.16], [2.66, 3.01, 1.03], [7.25, 12.46, 7.25], [0.1, 2.02, 6.81], [2.59, 5.83, 4.84], [5.23, 10.11, 3.25], [1.53, 2.98, 8.94], [0.31, 7.43, 5.69], [7.31, 9.65, 8.25], [7.57, 8.84, 3.03], [4.88, 3.22, 10.56], [5.51, 4.62, 2.84], [0.99, 3.57, 3.55], [9.68, 11.18, 8.63], [6.32, 6.65, 4.37], [10.34, 9.79, 4.12], [5.28, 6.08, 12.26], [10.03, 6.3, 4.89], [4.75, 6.45, 6.95], [7.48, 2.75, 8.45], [5.17, 11.23, 9.19], [10.16, 7.24, 10.07], [2.85, 9.78, 9.49], [12.49, 4.57, 5.81], [1.43, 1.07, 2.76], [12.02, 8.01, 2.53], [4.33, 3.71, 7.69], [1.6, 6.15, 1.72], [2.01, 11.05, 7.17], [11.33, 1.96, 10.38], [5.03, 0.7, 3.12], [7.55, 1.46, 1.35], [6.49, 5.33, 9.41], [0.06, 11.0, 1.76]], "Pb": [[0.5, 2.65, 1.42], [1.29, 12.38, 5.3], [6.12, 8.71, 5.13], [12.46, 9.44, 4.74], [1.38, 6.37, 10.25], [8.18, 4.98, 8.06], [11.25, 6.24, 6.72], [7.7, 7.67, 11.3], [3.27, 9.05, 3.14], [3.22, 2.42, 3.55], [5.31, 2.02, 8.69], [8.7, 10.84, 5.44], [2.68, 2.7, 11.13], [10.59, 9.29, 11.91], [2.67, 12.03, 9.15], [11.83, 12.48, 11.45], [6.51, 4.38, 11.43], [4.54, 11.89, 4.91]]}}, "density": {"method": "The volume that VASP's r²SCAN+rVV10 gave after the learned potential's quench.", "known_error": "It was 4% from the measured density (root mean square) in 45 oxide glasses and dense films.", "g_per_cm3": 8.5}, "thermal_conductivity": {"method": "Calculated by the harmonic theory of Allen and Feldman, in r²SCAN+rVV10 without spin, by our plane-wave PAW DFT code. That relaxed the cell's atoms again at its volume, to 0.003 eV/Å, and found its force constants by perturbation theory, at 500 eV and Γ. They were interpolated to 4×4×4 wavevectors, with the long-ranged forces of the Born charges. A mode's diffusivity sums its couplings to the others by the heat flux, and we gave that sum's delta function a Gaussian's standard deviation of 0.61 meV, which is four spacings of the lower half of the modes. The modes have Bose–Einstein statistics, and the structure is frozen at every temperature. Anharmonicity, the long free paths of sound waves, any electrons' heat and a film's interfaces are left out.", "known_error": "It usually reads low, and it failed its check on films. For about 55 bulk oxide glasses at room temperature, it gave a median 0.8 of the measured value, and 0.65 to 1.1 for eight in ten. About a quarter of those were measured as diffusivities, which we multiplied by our own heat capacities. For 19 oxide and nitride films the median was 0.8 too, but that range was 0.5 to 1.6, and it predicted the changes between one laboratory's films no better than assuming none. In–Zn and In–Ga–Zn oxides read 0.45 to 0.75, and no oxide of Hf or Zr could be checked. Other temperatures are nearly unchecked, and the cold values can be much lower still, as Si₃N₄'s was at 100 K.", "at_300_k_w_per_m_k": 0.393, "along_x_y_and_z_at_300_k_w_per_m_k": [0.435, 0.379, 0.366], "by_temperature_w_per_m_k": {"100 K": 0.228, "150 K": 0.293, "200 K": 0.34, "250 K": 0.372, "300 K": 0.393, "400 K": 0.419, "500 K": 0.433, "600 K": 0.441}}, "dielectric_response": {"method": "Perturbation theory in r²SCAN+rVV10 by our DFT code, on a shifted 2×2×2 mesh, with the ions' part from the harmonic modes at Γ. One soft mode can dominate that part in a cell.", "known_error": "These weren't themselves checked against measurements. In 356 oxide cells both constants were a median 2% above those of a method in VASP, whose static constant erred by about 25% against measured oxides. That one was 1.6 to 1.8 times too high for five of nine films with much La or Zr, and only 0.4 to 0.6 of the four highest measured constants, those of Nb₂O₅, SrTa₂O₆, LaLuO₃ and a bismuth borate.", "electronic_dielectric_constant": 5.46, "static_dielectric_constant": 27.0, "mean_born_charges_e": {"Bi": 3.74, "O": -2.62, "Pb": 2.91}}, "run_times": ["r²SCAN+rVV10 relaxation, perturbation theory with a field and Allen–Feldman sums in our DFT code (101 atoms): 1,051 s on 16 vCPUs (AMD EPYC)."]}